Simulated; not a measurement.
{"formula": "BeTe", "space_group": "F-43m", "property": "point defect", "of": {"defect": "F on Te's site"}, "method": {"name": "HSE06 supercell at one k-point, with the atoms held where r²SCAN left them after a search in PBEsol, and corrected for its size", "program": "VASP 6.6.1, with our DFT code for the band gap and the permittivities, and pydefect 0.10.1 for the correction", "known_error": "Twenty donors' levels were 0.13 eV from measured ones on average, but the eight deeper than 0.1 eV were 0.3 off and the worst 1.2."}, "notes": ["Only the nearest neighbours are listed, so longer bonds may be left out.", "The remaining notes are on the crystal's structure and ground state.", "The gap in r²SCAN is typically 20 to 30% too narrow, by our tests.", "With spin–orbit coupling a gap in r²SCAN is usually too narrow, so it needn't be nearer the real one than the gap without."], "caution": "Some of these results are doubtful; see the notes after them.", "structure": {"cell": {"a": 5.658}, "sites": [["Be", "4a", 0, 0, 0], ["Te", "4c", 0.25, 0.25, 0.25]], "relaxed_in": "r²SCAN", "starting_structure": "a calculated one from the Materials Project"}, "values": {"host_band_gap_eV": 2.7, "stable_charges": [1, -1, -2], "further_charges_may_be_stable": true, "transition_levels": [{"charges": "+1/-1", "above_valence_band_eV": 1.86, "below_conduction_band_eV": 0.83}, {"charges": "-1/-2", "above_valence_band_eV": 2.03, "below_conduction_band_eV": 0.67}]}, "ground_state": {"method": "r²SCAN", "program": "our DFT code", "energy_above_hull_meV_per_atom": 0, "magnetic_order": "none"}, "notes_on_the_results": {"notes": ["Charges from +1 to −3 were calculated, in a supercell of 54 atoms whose images lie 12.0 Å apart. There, at one mean-value k-point, away from Γ, VASP relaxed 20 defect structures with PBEsol, and then, with r²SCAN, the best at each charge that the defect held. A relaxation stops, often at its first step in the second functional, once it is predicted to gain under 4 meV more in the first or 8 meV in the second, and that gain is counted. One that runs out of steps may have up to 50 meV left. The size correction (after Kumagai and Oba) uses a static permittivity of 8.2.", "VASP then ran HSE06 on four of the defect's structures and on the perfect cell, with the atoms held. Those are the states that were stable in r²SCAN or might become so, and the hybrid hasn't tested any other charge. The valence-band top is the perfect cell's highest level, moved by r²SCAN's step from its k-point to the true top, and the gap of 2.7 eV is HSE06's by our DFT code. These values leave out spin–orbit coupling, which narrows the ground state's gap by 0.29 eV.", "As the Fermi level rises through the gap, the defect's charge goes from +1 to −1, then −2. (+1/−1) lies 1.86 eV above the valence-band top and 0.83 eV below the conduction-band bottom. It takes more than one electron at once, but there the charge 0 lies 0.05 eV higher, so near that a negative U isn't shown. (−1/−2) lies 2.03 eV above the valence-band top and 0.67 eV below the conduction-band bottom.", "Counting from the valence-band top, the study from r²SCAN's energies, in the same gap, has (+1/0) at 1.80 eV; (0/−1) at 1.81 eV; (−1/−2) at 2.01 eV.", "At a charge of +1, it has 2 Be at 1.63 Å, where Te had 4 Be at 2.45 Å, and lies 1.0 Å off the site. At a charge of −1, it has 2 Be at 1.45 to 1.57 Å, where Te had 4 Be at 2.45 Å, and lies 1.1 Å off the site, and one Be atom has moved 2.6 Å towards the defect's site. At a charge of −2, with one unpaired electron and 81% of the atoms' spin on three Be, it has 2 Be at 1.52 Å, where Te had 4 Be at 2.45 Å, and lies 1.1 Å off the site, and one Be atom has moved 2.7 Å towards the defect's site.", "HSE06 often makes so wide a gap too narrow, by a few tenths of an eV or, in the widest, by over 2 eV, so levels may lie further from one edge or both than is given, and one just inside the true gap may be missed."]}, "run_times": {"this_property": ["Our DFT code, r²SCAN single point (2 atoms, 6×6×6 k-mesh): 3 s on 4 vCPUs (Intel Xeon).", "Our DFT code, HSE06 single point (2 atoms, 6×6×6 k-mesh): 4 s on 16 vCPUs (Intel Xeon).", "Our DFT code, r²SCAN single point with band energies (2 atoms, 7×7×7 k-mesh, bands at 4 k-points): 6 s on 4 vCPUs (Intel Xeon).", "Our DFT code, r²SCAN DFPT Γ-point phonons, permittivity and Born charges with their ground state (2 atoms, 6×6×6 k-mesh, 6×6×6 k-mesh for the density and further k-points of its own for the field's response): 9 s on 4 vCPUs (Intel Xeon).", "pydefect, finite-size charge corrections, 24 runs: 2 s each on 4 vCPUs (AMD EPYC), summing to 48 s.", "Its runs, timed or not, include those on the perfect crystal, and the semilocal search for the defect's structures."]}}